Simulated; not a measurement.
{"formula": "BaGe7N10", "space_group": "Pc", "property": "spin–orbit splittings at the band edges", "method": {"name": "r²SCAN with spin–orbit coupling", "program": "dft", "known_error": "In our tests on 11 semiconductors with no atom heavier than tellurium, r²SCAN's split-off energies were typically 5% under the measured ones (in Carrier and Wei, arXiv:cond-mat/0403409), while its gaps are usually too narrow, and its spin splittings have had only one test against measurement (Sakano et al., arXiv:1205.3005)."}, "notes": ["The bands, and so the gap, were made self-consistent with spin–orbit coupling, with no atom moved.", "Coordinates of k are in the reciprocal axes of the conventional cell.", "The remaining notes are on the crystal's structure and ground state.", "The gap in r²SCAN is typically 20 to 30% too narrow, by our tests."], "structure": {"cell": {"a": 7.249, "b": 7.067, "c": 10.167, "beta": 106.08}, "sites": [["Ba", "2a", 0.0003, 0.0757, 0], ["Ge", "2a", 0.1081, 0.3751, 0.3584], ["Ge", "2a", 0.2908, 0.362, 0.6745], ["Ge", "2a", 0.4154, 0.031, 0.3413], ["Ge", "2a", 0.4735, 0.37, 0.9805], ["Ge", "2a", 0.609, 0.0294, 0.6525], ["Ge", "2a", 0.6627, 0.3805, 0.2844], ["Ge", "2a", 0.849, 0.3922, 0.5951], ["N", "2a", 0.07, 0.3876, 0.5349], ["N", "2a", 0.1936, 0.1448, 0.332], ["N", "2a", 0.25, 0.4097, 0.844], ["N", "2a", 0.3866, 0.1245, 0.6882], ["N", "2a", 0.4596, 0.4621, 0.145], ["N", "2a", 0.5186, 0.1159, 0.9954], ["N", "2a", 0.6434, 0.1266, 0.3077], ["N", "2a", 0.6751, 0.498, 0.9444], ["N", "2a", 0.821, 0.158, 0.6555], ["N", "2a", 0.8787, 0.4156, 0.2258]], "relaxed_in": "r²SCAN", "starting_structure": "a calculated one from the Materials Project"}, "values": {"r²SCAN_gap_without_the_coupling_eV": 2.88, "r²SCAN_gap_with_the_coupling_eV": 2.89, "valence_top_at": "zone-boundary point k = (0.5, 0.5, 0)", "conduction_bottom_at": "Γ", "valence_spin_splitting_meV": 0, "valence_spin_splitting_coefficient_α_eV_Å": "under 0.05", "conduction_spin_splitting_meV": 0, "conduction_spin_splitting_coefficient_α_eV_Å": "under 0.05"}, "ground_state": {"method": "r²SCAN", "program": "dft", "energy_above_hull_meV_per_atom": 29, "magnetic_order": "none"}, "notes_on_the_results": {"notes": ["Without the coupling, neither edge is a threefold level that lies clear of the other bands, so no split-off energy is given.", "Spins at the valence edge: the band's two branches lie within 1 meV of each other. Near the zone-boundary point k = (0.5, 0.5, 0) they have no splitting that is linear in k, or one with a coefficient under 0.05 eV Å. The fit gives about 0.007, which is too small to be resolved here.", "Spins at the conduction edge: the band's two branches lie within 1 meV of each other. Near Γ they have no splitting that is linear in k, or one with a coefficient under 0.05 eV Å."]}, "run_times": {"this_property": ["r²SCAN+SOC single point with band energies (36 atoms, 24 k-points, with a search for the band edges over many further k-points): 3.9 min on 16 vCPUs (AMD EPYC)."]}}